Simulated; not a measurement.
{"formula": "NiCo(TeO3)2", "space_group": "C2", "property": "orbital make-up of the electronic states", "method": {"name": "r²SCAN+U (U = 2.4 eV on Ni and 2.3 eV on Co), with Löwdin's projections of the states", "program": "our DFT code", "known_error": "In our tests on eleven compounds of Cr to Ni, VASP's U, which acts on other orbitals than our DFT code's, gave the d states 1 to 9 points more of the valence edge, in one made the lowest empty state another band's, and moved the d states' centre up by up to 0.4 eV and the anion's p down by up to 0.6 in the five where those were compared, while another choice of orbitals often changes a share by 10 to 60% of itself."}, "notes": ["Our DFT code projects the states on free atoms' orbitals, made orthogonal by Löwdin's method, and our own script averages over energy, so counts and shares are approximate.", "A shell's centre is the mean energy of the middle 80% of its filled states, over all its element's atoms, and its marks are the means around their 10% and 90% points. Its count includes its share of the bonds, so a formally empty shell has one too.", "What a shell has below the lowest energy that is counted, as in the 2s bands of N, O and F, is left out, so its count can be short.", "Energies are from the valence-band top, and states are counted down to −12 eV, or −17 for Te 5s. A shell may have gaps between its marks, so its centre is a mean and needn't be a level. Weight in a distant band can pull a mark far out, and the centre too.", "The U lowers the filled states of the shell that it acts on and raises the empty ones, so these figures depend on its size.", "The shares of the highest filled and the lowest empty state are means over any states that are degenerate with them. Those within 0.3 eV can differ, since a flatter band nearby can outweigh that state.", "The rest of the states lies in shells that aren't named, such as most elements' outer s, or in no orbital, as between the atoms. Most metals' empty p shells aren't projected on, so their neighbours' counts and shares take in part of that weight.", "These states are calculated without spin–orbit coupling, which would split Te 5p.", "The remaining notes are on the crystal's structure and ground state.", "In our tests on oxides, the gap in r²SCAN with a U missed measured ones by 0.5 eV on average, and was about as often too wide as too narrow.", "r²SCAN+U can choose the wrong magnetic order, or give one to a crystal that really has none."], "caution": "The crystal's structure or ground state is in some doubt; see the notes after the results.", "values": {"filled_shells": {"Ni 3d": {"electrons_per_atom": 8.2, "centre_eV": -2.87, "lower_mark_eV": -5.5, "upper_mark_eV": -1.1}, "Co 3d": {"electrons_per_atom": 7.2, "centre_eV": -2.71, "lower_mark_eV": -5.4, "upper_mark_eV": -0.5}, "Te 5s": {"electrons_per_atom": 1.4, "centre_eV": -8.71, "lower_mark_eV": -10.4, "upper_mark_eV": -1.7}, "Te 5p": {"electrons_per_atom": 1.9, "centre_eV": -4.66, "lower_mark_eV": -6.3, "upper_mark_eV": -1.6}, "O 2p": {"electrons_per_atom": 5.1, "centre_eV": -3.3, "lower_mark_eV": -6.3, "upper_mark_eV": -1.0}}, "shares_within_0.3_eV_of_the_valence_band_top_percent": {"Co 3d": 53, "O 2p": 38, "Ni 3d": 4, "Te 5p": 2, "Te 5s": 1, "the rest": 2}, "shares_within_0.3_eV_of_the_conduction_band_bottom_percent": {"Te 5p": 40, "Ni 3d": 29, "O 2p": 15, "Co 3d": 1, "the rest": 14}, "shares_of_the_highest_filled_state_percent": {"Co 3d": 47, "O 2p": 41, "Ni 3d": 4, "Te 5p": 3, "Te 5s": 2, "the rest": 2}, "shares_of_the_lowest_empty_state_percent": {"Te 5p": 39, "Ni 3d": 30, "O 2p": 13, "Te 5s": 1, "the rest": 17}, "other_spins_edge_below_the_valence_band_top_eV": 0.43, "other_spins_edge_above_the_conduction_band_bottom_eV": 0.24, "top_and_bottom_have_opposite_spins": true}, "structure": {"cell": {"a": 9.413, "b": 6.586, "c": 5.826, "beta": 127.56}, "sites": [["Ni", "2a", 0, 0, 0], ["Co", "2b", 0, 0.5864, 0.5], ["Te", "4c", 0.2329, 0.1677, 0.7704], ["O", "4c", 0.0406, 0.2022, 0.7845], ["O", "4c", 0.071, 0.7484, 0.839], ["O", "4c", 0.2325, 0.443, 0.6734]], "relaxed_in": "r²SCAN+U (U = 2.4 eV on Ni and 2.3 eV on Co)", "starting_structure": "a calculated one from the Alexandria database"}, "ground_state": {"method": "r²SCAN+U", "program": "our DFT code", "energy_above_hull_meV_per_atom": 46, "magnetic_order": "ferrimagnetic"}, "notes_on_the_results": {"notes": ["The remaining notes are on the crystal's structure and ground state.", "The electrons with a U may settle in several states, and this is the lowest that a search found in this cell."]}, "run_times": {"this_property": ["Our DFT code, r²SCAN+U single point with density of states (10 atoms, 6×6×6 k-mesh, 13×13×13 k-mesh for the density of states, spin-polarised): 98 s on 16 vCPUs (AMD EPYC)."]}}